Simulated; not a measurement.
{"formula": "IrP3", "space_group": "Im-3", "property": "point defect", "of": {"defect": "O on P's site"}, "method": {"name": "HSE06 supercell at one k-point, with the atoms held where r²SCAN left them after a search in PBEsol, and corrected for its size", "program": "VASP 6.6.1, with our DFT code for the band gap and the permittivities, our DFT code for the step to the valence-band top, and pydefect 0.10.1 for the correction", "known_error": "Twenty donors' levels were 0.13 eV from measured ones on average, but the eight deeper than 0.1 eV were 0.3 off and the worst 1.2. Any check of this hybrid's levels against measurement, here or in the notes, used r²SCAN's step from the supercell's highest filled level to the valence-band top. None was repeated with the hybrid's own step, which is used here. That step is calculated in our DFT code, and is taken to be the same in VASP."}, "notes": ["Only the nearest neighbours are listed, so longer bonds may be left out."], "caution": "Some of these results are doubtful; see the notes after them.", "structure": {"cell": {"a": 8.043}, "sites": [["Ir", "8c", 0.25, 0.25, 0.25], ["P", "24g", 0, 0.1392, 0.3542]], "relaxed_in": "r²SCAN", "starting_structure": "a calculated one from the Materials Project"}, "values": {"host_band_gap_eV": 0.72, "stable_charges": [0, -1], "transition_levels": [{"charges": "0/-1", "above_valence_band_eV": 0.08, "below_conduction_band_eV": 0.64}]}, "ground_state": {"method": "r²SCAN", "program": "our DFT code", "energy_above_hull_meV_per_atom": 0, "magnetic_order": "none"}, "notes_on_the_results": {"notes": ["Charges from +1 to −3 were calculated, in a supercell of 64 atoms whose images lie 11.4 Å apart. There, at one mean-value k-point, away from Γ, VASP relaxed 18 defect structures with PBEsol, and then, with r²SCAN, the best at each charge that the defect held. A relaxation stops, often at its first step in the second functional, once it is predicted to gain under 4 meV more in the first or 8 meV in the second, and that gain is counted. One that runs out of steps may have up to 50 meV left. The size correction (after Kumagai and Oba) uses a static permittivity of 15.9.", "VASP then ran HSE06 on four of the defect's structures and on the perfect cell, with the atoms held. Those are the states that were stable in r²SCAN or might become so, and the hybrid hasn't tested any other charge. The valence-band top is the perfect cell's highest level, moved by HSE06's own step from its k-point to the true top, and the gap of 0.7 eV is HSE06's by our DFT code. These values leave out spin–orbit coupling, which widens the ground state's gap by 0.06 eV. The step from the perfect cell's highest filled level to the valence-band top is 1.10 eV, by two HSE06 runs in our DFT code on r²SCAN's structures: the perfect supercell at its one k-point, and the crystal's own cell on a k-mesh. Having only one k-point shifts that level, usually downwards through the exact exchange, and counting the step from it cancels that error.", "As the Fermi level rises through the gap, the defect's charge goes from 0 to −1. (0/−1) lies 0.08 eV above the valence-band top and 0.64 eV below the conduction-band bottom. No positive state was found to be stable in the gap.", "Counting from the valence-band top, the study from r²SCAN's energies, in the same gap, has (0/−1) at 0.12 eV.", "At a charge of 0, with one unpaired electron and 51% of the atoms' spin on one P, it has 1 P at 1.63 Å and 2 Ir at 2.40 Å, where P had 2 P at 2.24 to 2.35 Å and 2 Ir at 2.35 Å (of which 1 P is now 3.22 Å away), and lies 0.6 Å off the site. At a charge of −1, it has 1 P at 1.63 Å and 2 Ir at 2.41 Å, where P had 2 P at 2.24 to 2.35 Å and 2 Ir at 2.35 Å (of which 1 P is now 3.07 Å away), and lies 0.7 Å off the site.", "At a charge of −3, HSE06 leaves a force of 0.8 eV/Å, net of any in the perfect cell, on an atom of a localised state that misses being stable by 0.31 eV, so that state might gain up to some tenths of an eV by relaxing.", "The remaining notes are on the crystal's structure and ground state.", "In r²SCAN, a gap as narrow as this crystal's is often half the real one, or less."]}, "run_times": {"this_property": ["Our DFT code, r²SCAN single point (16 atoms, 32 k-points): 8 s on 4 vCPUs (AMD EPYC).", "Our DFT code, HSE06 single point with band energies (16 atoms, 4×4×4 k-mesh, bands at 2 k-points): 63 s on 16 vCPUs (AMD EPYC).", "Our DFT code, r²SCAN single point with band energies (16 atoms, 5×5×5 k-mesh, bands at 4 k-points): 10 s on 4 vCPUs (AMD EPYC).", "Our DFT code, r²SCAN DFPT Γ-point phonons, permittivity and Born charges with their ground state (16 atoms, 6×6×6 k-mesh, further k-points of its own for the field's response): 79 s on 16 vCPUs (AMD EPYC).", "pydefect, finite-size charge corrections, 22 runs: 2 to 3 s each on 4 vCPUs (AMD EPYC), summing to 48 s.", "Our DFT code, HSE06 single point of the perfect supercell for the step to the valence-band top (64 atoms, 1 k-point): 23 s on 16 vCPUs (Intel Xeon).", "Our DFT code, HSE06 single point with band edges for the step to the valence-band top (16 atoms, 125 k-points): 42 s on 16 vCPUs (Intel Xeon).", "Its runs, timed or not, include those on the perfect crystal, and the semilocal search for the defect's structures."]}}